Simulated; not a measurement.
{"formula": "BaZnOTe", "space_group": "P6_3mc", "property": "large polarons", "method": {"name": "r²SCAN+rVV10, by Fröhlich's model and Feynman's solution of it, from the band masses, the Born charges and the vibrations at Γ, with the response to a field in r²SCAN", "program": "dft", "known_error": "In our tests on six simple semiconductors and halides, the electrons' coupling lay within 20% of the value that follows from measurements in five (listed by Devreese, arXiv:cond-mat/0004497) and was half of it in CuCl (whose measured phonon we took from memory), and holes, edges of d or f bands and compounds of Pb, Bi or Po weren't tested."}, "notes": ["Spin–orbit coupling is left out. Where an edge is made of the levels of Te, other than s levels, it can change that carrier's mass severalfold, and the other values change with the mass.", "Masses are in electron masses, at the polar phonons' energy from each band edge, and α is the Fröhlich coupling. The model leaves out short-range forces, which can trap a carrier whatever its α.", "The remaining notes are on the crystal's structure and ground state.", "The gap in r²SCAN+rVV10 is typically 20 to 30% too narrow, by our tests.", "With spin–orbit coupling a gap in r²SCAN+rVV10 is usually too narrow, so it needn't be nearer the real one than the gap without."], "values": {"electron_frohlich_coupling": 0.914, "electron_polaron_binding_meV": 30, "electron_polaron_mass_m_e": 0.25, "hole_frohlich_coupling": 1.63, "hole_polaron_binding_meV": 54, "hole_polaron_mass_m_e": 1.1, "mean_longitudinal_polar_phonon_meV": 32}, "structure": {"cell": {"a": 4.302, "c": 12.691}, "sites": [["Ba", "2b", "1/3", "2/3", 0], ["Zn", "2a", 0, 0, 0.2037], ["O", "2a", 0, 0, 0.0549], ["Te", "2b", "1/3", "2/3", 0.285]], "relaxed_in": "r²SCAN+rVV10", "starting_structure": "a calculated one, made by putting other elements into a structure from the Materials Project or the Crystallography Open Database and relaxing it with the learned potential PET-OMat"}, "ground_state": {"method": "r²SCAN+rVV10", "program": "dft", "energy_above_hull_meV_per_atom": 34, "magnetic_order": "none"}, "notes_on_the_results": {"notes": ["ε∞ is 5.53 and ε₀ is 11.1, and 1/ε∞ − 1/ε₀, as a mean over directions, is 0.0904. The longitudinal polar modes that screen most lie between 17 and 68 meV. One mean stands for them only roughly.", "Electrons, at Γ: the conductivity mass is 0.21, and α uses ⟨√m⟩² = 0.22. Summed over the polar modes, α is 0.91, and with a mean phonon of 32 meV the length √(ħ/2mω) is 23.0 Å. The polaron is bound by 29.8 meV, and its mass is 0.25. By direction and band, the masses run from about 0.16 to 0.49 or more, so one mass stands for them only roughly.", "Holes, at Γ: the conductivity mass is 0.75, and α uses ⟨√m⟩² = 0.70, over 2 bands. Summed over the polar modes, α is 1.63, and with a mean phonon of 32 meV the length √(ħ/2mω) is 13.0 Å. The polaron is bound by 53.5 meV, and its mass is 1.1. With the band's anisotropy, the coupling adds to the polaron's mass, to first order, as α = 1.93 would in a round band. The bands' mixing, which is left out, would make the polaron heavier. By direction and band, the masses run from about 0.15 to 3.3 or more, so one mass stands for them only roughly.", "Each band within 0.12 eV of an edge is calculated out to 0.4 Å⁻¹ from it, and interpolated smoothly between the calculated directions. The conductivity mass is from the carriers' mean squared speed in those bands, by Boltzmann's weights. Their kT is set to two fifths of the phonons' energy, so that a parabolic band's current would be carried at that energy.", "For the coupling and the range of masses, a band is taken as a parabola in each direction, which understates α and the polaron's mass where it flattens further out. Where it doesn't reach the phonons' energy, the parabola is fitted where it comes nearest to that, and is rough. In the coupling, a split-off band counts by its Boltzmann factor at 300 K, or is left out if it's over 0.04 eV away and flat in some direction. A polaron's mass is the conductivity mass times the factor that Feynman's whole solution gives for the ellipsoid that best fits its band."]}, "run_times": {"this_property": ["r²SCAN+rVV10 finite-difference Γ-point phonons with their ground state (8 atoms, 147 k-points): 30 s on 16 vCPUs (AMD EPYC).", "r²SCAN DFPT permittivity and Born charges with their ground state (8 atoms, 147 k-points, 243-point k-mesh for the density and further k-points of its own for the field's response): 35 s on 16 vCPUs (AMD EPYC).", "r²SCAN+rVV10 single point with band energies (8 atoms, 54 k-points, bands at 42 k-points): 17 s on 4 vCPUs (AMD EPYC).", "r²SCAN+rVV10 single point with band energies (8 atoms, 54 k-points, bands at 169 k-points): 28 s on 4 vCPUs (Intel Xeon).", "Together these used 20 vCPU-minutes."]}}